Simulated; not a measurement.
{"formula": "LiGeSe2", "space_group": "P-1", "property": "point defect", "of": {"defect": "interstitial H"}, "method": {"name": "HSE06 supercell at one k-point, with the atoms held where r²SCAN left them after a search in PBEsol, and corrected for its size", "program": "VASP 6.6.1, with our DFT code for the band gap and the permittivities, and pydefect 0.10.1 for the correction", "known_error": "Hydrogen's levels were 0.09 eV from measured ones on average in eight semiconductors."}, "notes": ["Charges from +1 to −1 were calculated, in a supercell of 72 atoms whose images lie 11.8 Å apart. There, at one mean-value k-point, away from Γ, VASP relaxed 13 defect structures with PBEsol, and then, with r²SCAN, the best at each charge that the defect held. A relaxation stops, often at its first step in the second functional, once it is predicted to gain under 4 meV more in the first or 8 meV in the second, and that gain is counted. One that runs out of steps may have up to 50 meV left. The size correction (after Kumagai and Oba) uses a static permittivity of 11 to 22 by axis.", "Only its likeliest places were calculated, so a lower one may have been missed. Only the nearest neighbours are listed, so longer bonds may be left out.", "The remaining notes are on the crystal's structure and ground state.", "The gap in r²SCAN is typically 20 to 30% too narrow, by our tests."], "caution": "Some of these results are doubtful; see the notes after them.", "structure": {"cell": {"a": 6.873, "b": 8.739, "c": 10.722, "alpha": 74.21, "beta": 76.09, "gamma": 68.93}, "sites": [["Li", "1a", 0, 0, 0], ["Li", "1f", 0.5, 0, 0.5], ["Li", "2i", 0.0093, 0.3525, 0.6913], ["Li", "2i", 0.4697, 0.3136, 0.176], ["Ge", "2i", 0.0405, 0.0275, 0.2948], ["Ge", "2i", 0.0521, 0.742, 0.5962], ["Ge", "2i", 0.0674, 0.616, 0.947], ["Se", "2i", 0.231, 0.3289, 0.4197], ["Se", "2i", 0.2391, 0.1417, 0.0957], ["Se", "2i", 0.2438, 0.0181, 0.7482], ["Se", "2i", 0.2605, 0.6643, 0.0712], ["Se", "2i", 0.2735, 0.5305, 0.7441], ["Se", "2i", 0.2945, 0.7849, 0.3965]], "relaxed_in": "r²SCAN", "starting_structure": "a measured one from the Crystallography Open Database"}, "values": {"host_band_gap_eV": 2.06, "stable_charges": null, "transition_levels": [{"charges": "+1/-1", "above_valence_band_eV": null, "below_conduction_band_eV": null}]}, "ground_state": {"method": "r²SCAN", "program": "our DFT code", "energy_above_hull_meV_per_atom": 0, "magnetic_order": "none"}, "notes_on_the_results": {"notes": ["VASP then ran HSE06 on four of the defect's structures and on the perfect cell, with the atoms held. Those are the states that were stable in r²SCAN or might become so, and the hybrid hasn't tested any other charge. The valence-band top is the perfect cell's highest level, moved by r²SCAN's step from its k-point to the true top, and the gap of 2.1 eV is HSE06's by our DFT code.", "As the Fermi level rises through the gap, the defect's charge seems to go from +1 to −1. (+1/−1) isn't settled: at a charge of 0, the study in r²SCAN, with self-interaction taken out, traps its electron, and the hybrid binds it less than that study does, and by under 0.6 eV if at all, on a structure from that study. Whatever that state's energy, the charges +1 and −1 cross 1.55 eV above the valence-band top and 0.52 eV below the conduction-band bottom, so the donor level is at least that deep. The charge of −1 may not be stable at all, since the state at a charge of 0 may lie lower.", "Counting from the valence-band top, the study from r²SCAN's energies, in the same gap, has (+1/−1) at 1.48 eV.", "At a charge of +1, it has 2 Se at 1.70 to 1.89 Å. At a charge of −1, it has 1 Se at 1.52 Å, and one Se atom has moved 0.8 Å towards it.", "These further numbers aren't settled. A state at a charge of 0 isn't counted, since a carrier is bound less than in r²SCAN with its self-interaction taken out. If it is counted, then by HSE06's own states, at +1, 0 and −1, the metastable (+1/0) lies 0.27 eV below the conduction-band bottom."]}, "run_times": {"this_property": ["Our DFT code, r²SCAN single point (24 atoms, 18 k-points): 18 s on 4 vCPUs (AMD EPYC).", "Our DFT code, HSE06 single point with band energies (24 atoms, 18 k-points, bands at 4 k-points): 3.5 min on 32 vCPUs (AMD EPYC).", "Our DFT code, r²SCAN single point with band energies (24 atoms, 48 k-points, bands at 4 k-points): 17 s on 16 vCPUs (AMD EPYC).", "Our DFT code, r²SCAN DFPT Γ-point phonons, permittivity and Born charges with their ground state (24 atoms, 30 k-points, further k-points of its own for the field's response): 5.2 min on 16 vCPUs (AMD EPYC).", "Our DFT code, r²SCAN DFPT Γ-point phonons with their ground state (24 atoms, 120 k-points): 8.8 min on 16 vCPUs (AMD EPYC).", "pydefect, finite-size charge corrections, 32 runs: 3 to 6 s each on 4 vCPUs (AMD EPYC), summing to 1.9 min.", "Its runs, timed or not, include those on the perfect crystal, and the semilocal search for the defect's structures."]}}